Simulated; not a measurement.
{"formula": "Mo3Al2Ge4", "space_group": "C2", "property": "electric field gradients and quadrupole couplings", "method": {"name": "r²SCAN", "program": "dft", "known_error": "In our tests on 74 crystals, 83 quadrupole couplings of various elements lay typically 10% from the measured ones, and within 25% four times in five, though small ones can be far off."}, "notes": ["The gradients are for atoms at rest. Vzz is the tensor's principal value of largest size. A coupling is the size of eQVzz/h, for the isotope's tabulated quadrupole moment Q (Stone, IAEA, INDC(NDS)-0833, 2021). A site's number counts its element's sites in the structure's order."], "caution": "Some of these results are doubtful; see the notes after them.", "structure": {"cell": {"a": 4.815, "b": 8.351, "c": 6.687, "beta": 90.24}, "sites": [["Mo", "2a", 0, 0, 0], ["Mo", "4c", 0.2488, 0.7496, 0.3264], ["Al", "4c", 0.2439, 0.4162, 0.3357], ["Ge", "2a", 0, 0.341, 0], ["Ge", "2a", 0, 0.6644, 0], ["Ge", "4c", 0.2479, 0.0822, 0.3381]], "relaxed_in": "r²SCAN", "starting_structure": "a guess, made by putting other elements into another crystal's structure, and relaxing or resizing it with learned potentials"}, "values": {"sites": {"Mo1": {"Vzz_1e21_V_per_m2": -4.51, "asymmetry": 0.58, "isotope": "95Mo", "quadrupole_coupling_size_MHz": 2.4, "highest_NQR_line_MHz": 0.681}, "Mo2": {"Vzz_1e21_V_per_m2": -4.85, "asymmetry": 0.51, "isotope": "95Mo", "quadrupole_coupling_size_MHz": 2.58, "highest_NQR_line_MHz": 0.739}, "Al": {"Vzz_1e21_V_per_m2": -1.83, "asymmetry": 0.4, "Vzz_axis": "at 72° to its shortest bond (to Ge)", "isotope": "27Al", "quadrupole_coupling_size_MHz": 6.49, "highest_NQR_line_MHz": 1.89}, "Ge1": {"Vzz_1e21_V_per_m2": -6.52, "asymmetry": 0.51, "isotope": "73Ge", "quadrupole_coupling_size_MHz": 30.9, "highest_NQR_line_MHz": 5.04}, "Ge2": {"Vzz_1e21_V_per_m2": -9.62, "asymmetry": 0.61, "isotope": "73Ge", "quadrupole_coupling_size_MHz": 45.6, "highest_NQR_line_MHz": 7.36}, "Ge3": {"Vzz_1e21_V_per_m2": -5.77, "asymmetry": 0.95, "isotope": "73Ge", "quadrupole_coupling_size_MHz": 27.3, "highest_NQR_line_MHz": 4.2}}}, "ground_state": {"method": "r²SCAN", "program": "dft", "energy_above_hull_meV_per_atom": 6, "magnetic_order": "none"}, "notes_on_the_results": {"notes": ["By Löwdin's projections, Al's p orbital along the axis of Vzz holds 0.77 electrons, and the two across it 0.67 each on average. These counts move charge from anions to cations, so they compare only between sites with like neighbours, and to about 0.03 electron. In our tests an imbalance of under 0.2 electron followed the gradient poorly.", "At Mo1, Mo2, Ge1, Ge2 and Ge3, a coarser mesh of k-points may change the gradient by up to a quarter, or by 0.04 × 10²¹ V/m² where it is small.", "Where the asymmetry is near 1, Vzz's sign and axis say little."]}, "run_times": {"this_property": ["r²SCAN single point with electric field gradients, 2 runs (9 atoms): 26 s (1,521 k-points) and 48 s (2,880 k-points) on 16 vCPUs (AMD EPYC).", "r²SCAN single point (9 atoms, 600 k-points): 17 s on 16 vCPUs (AMD EPYC).", "Together these used 24 vCPU-minutes."]}}